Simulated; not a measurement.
{"formula": "HfVPd6", "space_group": "P4/mmm", "property": "plasma frequency and Fermi velocity", "method": {"name": "r²SCAN", "program": "The DFT code and BoltzTraP2 26.3.1", "known_error": "In our tests on 28 metals, its plasma frequencies missed the measured ones by 13% in the median and were mostly too high, most of all in the magnets Fe and FeSn, at 1.7 and 2.6 times the measured."}, "notes": ["BoltzTraP2 interpolated the bands from 405 irreducible k-points. The sums over the Fermi surface are at 300 K, without spin–orbit coupling. The plasma frequency is Drude's, unscreened. All electrons are taken to have one mean free path λ, which isn't calculated. Correlations that make electrons heavier are left out.", "These are the figures of the magnetic order that is given, and can change much with that order.", "The remaining notes are on the crystal's structure and ground state.", "r²SCAN can give a metal moments that are too large, or that the real one lacks, and can choose the wrong order."], "values": {"plasma_frequency_eV": 3.42, "rms_fermi_velocity_1e5_m_per_s": 4.95, "resistivity_times_mean_free_path_1e-16_ohm_m2": 24.1, "lowest_plasma_frequency_eV": 3.23, "highest_plasma_frequency_eV": 3.5, "resistivity_times_mean_free_path_along_best_axis_1e-16_ohm_m2": 22.6, "resistivity_times_mean_free_path_along_worst_axis_1e-16_ohm_m2": 27.8, "spin_polarisation_of_current_percent": -6}, "structure": {"cell": {"a": 3.94, "c": 7.851}, "sites": [["Hf", "1a", 0, 0, 0], ["V", "1b", 0, 0, 0.5], ["Pd", "1c", 0.5, 0.5, 0], ["Pd", "1d", 0.5, 0.5, 0.5], ["Pd", "4i", 0, 0.5, 0.2543]], "relaxed_in": "r²SCAN", "starting_structure": "a calculated one from the Alexandria database"}, "ground_state": {"method": "r²SCAN", "program": "dft", "energy_above_hull_meV_per_atom": 3, "magnetic_order": "ferromagnetic"}, "notes_on_the_results": {"notes": ["The plasma frequency is 3.50 eV in the ab plane and 3.23 along c, with a root mean square of 3.42.", "The resistivity times λ is 22.6 × 10⁻¹⁶ Ω m² in the ab plane and 27.8 along c, with a harmonic mean of 24.1.", "The mean plasma frequency is 2.35 eV for the majority spin and 2.48 eV for the minority spin, which add in squares. In these sums the two spins have 0.22 and 0.06 states per eV and atom, with root-mean-square velocities of 3.82 and 7.93 × 10⁵ m/s. With one relaxation time, the current's spin polarisation is 6%, in favour of the minority spin."]}, "run_times": {"this_property": ["r²SCAN single point with band energies, 5 runs (8 atoms, 784 k-points, spin-polarised): from 19 s (bands at 72 k-points) to 28 s (bands at 320 k-points) on 16 vCPUs (AMD EPYC), summing to 2.0 min.", "BoltzTraP2, band interpolation and Boltzmann transport, 3 runs (8 atoms, 14 bands): from 13 s (72 irreducible k-points) to 19 s (405 irreducible k-points) on 4 vCPUs (Intel Xeon), summing to 46 s.", "Together these used 36 vCPU-minutes."]}}